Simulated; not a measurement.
{"formula": "Ba2Pt4CuAs3", "space_group": "P-4m2", "property": "Bader charges", "method": {"name": "r²SCAN, with Bader's analysis of the density", "program": "our DFT code", "known_error": "In our tests on over 100 crystals, our DFT code's and VASP's mean charges of an element differed by 0.01 e in the median, and by about 0.3 e at most, in perchlorates, where our DFT code's match a calculation with all the electrons."}, "notes": ["Sites are numbered by element in the order of the structure's list, and are given only where an element's atoms differ by 0.05 e or more.", "A Bader charge is not an oxidation state: in a salt it's usually smaller, and in an alloy it also counts how the atoms share the space.", "Our own script averages the atoms' charges, and gives any maximum of the density on a bond between two like atoms of a non-metal or metalloid to those atoms.", "Electrons between the atoms, as in an electride, count as an atom's unless the density has a maximum there.", "The values leave out spin–orbit coupling."], "structure": {"cell": {"a": 4.513, "c": 10.09}, "sites": [["Ba", "2g", 0, 0.5, 0.2563], ["Pt", "1a", 0, 0, 0], ["Pt", "1b", 0.5, 0.5, 0], ["Pt", "2g", 0, 0.5, 0.616], ["Cu", "1c", 0.5, 0.5, 0.5], ["As", "1d", 0, 0, 0.5], ["As", "2g", 0, 0.5, 0.8736]], "relaxed_in": "r²SCAN", "starting_structure": "a calculated one from the Alexandria database"}, "values": {"mean_charges_e": {"Ba": 1.31, "Pt": -0.66, "Cu": 0.2, "As": -0.06}, "charges_of_unlike_sites_e": {"Pt1": -0.51, "Pt2": -0.53, "Pt3": -0.8, "As1": -0.1, "As2": -0.03}, "mean_basin_volumes_Å3": {"Ba": 23.3, "Pt": 22.5, "Cu": 13.6, "As": 18.4}}, "ground_state": {"method": "r²SCAN", "program": "our DFT code", "energy_above_hull_meV_per_atom": 88, "magnetic_order": "none"}, "run_times": {"this_property": ["Our DFT code, r²SCAN single point with Bader charges (10 atoms, 432 k-points): 53 s on 4 vCPUs (AMD EPYC)."]}}